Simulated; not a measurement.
{"series": "Exchange of hydroxide, oxide or water for C₂H₅NO₂, to give M(IV) with 1 × acetohydroxamate, at a net charge of 0", "what_changes": "the element M", "about": "These values are gathered from the members' own records, and the series may have further members that aren't given here. A pair of members is compared in the methods that have both. The methods disagree on it if two put it in opposite orders, each by more than any stated margin, and it's otherwise too close to tell if one is within that margin. Signs are counted likewise. A percentage is null where the mean size is within the margin. Agreement between methods doesn't show that they're right.", "quantities": [{"quantity": "log₁₀ K of exchange, with 12 outer waters", "methods_and_checks": ["Single points in def2-TZVPD and SMD water, with any CCSD(T) in a local approximation (DLPNO) and near its basis limit, on B3LYP-D4's structures and vibrations of the lowest forms that a learned potential proposed, at 25 °C. Any CCSD(T) has ωB97M-V's outer waters. All methods share their arrangements, which scatter by about 6 kJ/mol a solute, so small differences between members may be chance. We found too few measured constants of this sort to check it. As a rough guide, this is the check of our binding constants. Against 553 binding constants that were measured, or follow from measured constants, ωB97M-V's values with 12 outer waters were 2.5 powers of ten off on average (50% of their mean size), with a mean error of +1.8.", {"for": ["Ti"], "about": "The local approximation can err more for a metal's oxo ions than for other species. On seven such reactions it was within 0.04 eV of canonical CCSD(T) for four, and off by 1.0, 2.2 and 2.3 powers of ten for the rest, the last being for HMnO₄'s pKa with no outer waters, which it puts at −2.0 against the canonical −4.3 (about 50% off)."}], "members": [{"member": "Si", "note": "[Si(OH)₄] + C₂H₅NO₂ ⇌ [Si(C₂H₄NO₂)(OH)₃] + H₂O.", "ωB97M-V": -1.7, "PBE0-D3(BJ)": -3.0, "r²SCAN-D4": -2.0, "CCSD(T)": -1.6}, {"member": "Ti", "note": "[Ti(OH)₄(H₂O)₂] + C₂H₅NO₂ ⇌ [Ti(C₂H₄NO₂)(OH)₃(H₂O)] + 2 H₂O.", "ωB97M-V": 11.5, "PBE0-D3(BJ)": 12.2, "r²SCAN-D4": 11.6, "CCSD(T)": 13.0}, {"member": "Ge", "note": "[Ge(OH)₄] + C₂H₅NO₂ ⇌ [Ge(C₂H₄NO₂)(OH)₃] + H₂O.", "ωB97M-V": 1.5, "PBE0-D3(BJ)": 0.7, "r²SCAN-D4": 1.8, "CCSD(T)": 0.7}, {"member": "Zr", "note": "[Zr(OH)₄(H₂O)₂] + C₂H₅NO₂ ⇌ [Zr(C₂H₄NO₂)(OH)₃(H₂O)] + 2 H₂O.", "ωB97M-V": 7.5, "PBE0-D3(BJ)": 8.7, "r²SCAN-D4": 7.8, "CCSD(T)": 8.5}, {"member": "Hf", "note": "[Hf(OH)₄(H₂O)₂] + C₂H₅NO₂ ⇌ [Hf(C₂H₄NO₂)(OH)₃(H₂O)₂] + H₂O.", "ωB97M-V": 7.9, "PBE0-D3(BJ)": 7.4, "r²SCAN-D4": 8.8, "CCSD(T)": 8.1}], "agreement": {"margin": 0.5, "all methods": {"on_each_member's_sign": {"agree": 5, "disagree": 0}, "on_each_pair's_order": {"agree": 9, "disagree": 1}}, "PBE0-D3(BJ) against ωB97M-V": {"on_each_member's_sign": {"agree": 5, "disagree": 0}, "on_each_pair's_order": {"agree": 9, "disagree": 0, "too_close_to_tell": 1}, "mean_difference": -0.14, "mean_absolute_difference_as_percent_of_the_mean_size": 15.0, "mean_absolute_difference_in_changes_between_members_as_percent_of_their_mean_size": 19.8}, "r²SCAN-D4 against ωB97M-V": {"on_each_member's_sign": {"agree": 5, "disagree": 0}, "on_each_pair's_order": {"agree": 9, "disagree": 0, "too_close_to_tell": 1}, "mean_difference": 0.26, "mean_absolute_difference_as_percent_of_the_mean_size": 6.3, "mean_absolute_difference_in_changes_between_members_as_percent_of_their_mean_size": 7.9}, "CCSD(T) against ωB97M-V": {"on_each_member's_sign": {"agree": 5, "disagree": 0}, "on_each_pair's_order": {"agree": 9, "disagree": 0, "too_close_to_tell": 1}, "mean_difference": 0.4, "mean_absolute_difference_as_percent_of_the_mean_size": 12.0, "mean_absolute_difference_in_changes_between_members_as_percent_of_their_mean_size": 16.8}}}, {"quantity": "log₁₀ K of exchange, with no outer waters", "methods_and_checks": ["Single points in def2-TZVPD and SMD water, with any CCSD(T) in a local approximation (DLPNO) and near its basis limit, on B3LYP-D4's structures and vibrations of the lowest forms that a learned potential proposed, at 25 °C. Each species' form was chosen by ωB97M-V, allowing for outer waters, and so needn't be its lowest without them, or in another method. We found too few measured constants of this sort to check it. As a rough guide, this is the check of our binding constants. Against 553 binding constants that were measured, or follow from measured constants, ωB97M-V's values with no outer waters were 9.3 powers of ten off on average (185% of their mean size), with a mean error of +9.3.", {"for": ["Ti"], "about": "The local approximation can err more for a metal's oxo ions than for other species. On seven such reactions it was within 0.04 eV of canonical CCSD(T) for four, and off by 1.0, 2.2 and 2.3 powers of ten for the rest, the last being for HMnO₄'s pKa with no outer waters, which it puts at −2.0 against the canonical −4.3 (about 50% off)."}], "members": [{"member": "Si", "note": "[Si(OH)₄] + C₂H₅NO₂ ⇌ [Si(C₂H₄NO₂)(OH)₃] + H₂O.", "ωB97M-V": -1.5, "PBE0-D3(BJ)": -2.0, "r²SCAN-D4": -1.8, "LC-ωPBE-D3(BJ)": -1.4, "CCSD(T)": -1.4}, {"member": "Ti", "note": "[Ti(OH)₄(H₂O)₂] + C₂H₅NO₂ ⇌ [Ti(C₂H₄NO₂)(OH)₃(H₂O)] + 2 H₂O.", "ωB97M-V": 11.1, "PBE0-D3(BJ)": 11.6, "r²SCAN-D4": 11.5, "LC-ωPBE-D3(BJ)": 11.8, "CCSD(T)": 12.5}, {"member": "Ge", "note": "[Ge(OH)₄] + C₂H₅NO₂ ⇌ [Ge(C₂H₄NO₂)(OH)₃] + H₂O.", "ωB97M-V": 2.4, "PBE0-D3(BJ)": 1.9, "r²SCAN-D4": 3.0, "LC-ωPBE-D3(BJ)": 2.0, "CCSD(T)": 1.6}, {"member": "Zr", "note": "[Zr(OH)₄(H₂O)₂] + C₂H₅NO₂ ⇌ [Zr(C₂H₄NO₂)(OH)₃(H₂O)] + 2 H₂O.", "ωB97M-V": 9.4, "PBE0-D3(BJ)": 10.0, "r²SCAN-D4": 9.6, "LC-ωPBE-D3(BJ)": 10.1, "CCSD(T)": 10.4}, {"member": "Hf", "note": "[Hf(OH)₄(H₂O)₂] + C₂H₅NO₂ ⇌ [Hf(C₂H₄NO₂)(OH)₃(H₂O)₂] + H₂O.", "ωB97M-V": 6.1, "PBE0-D3(BJ)": 5.2, "r²SCAN-D4": 6.2, "LC-ωPBE-D3(BJ)": 5.5, "CCSD(T)": 6.4}], "agreement": {"margin": 0.5, "all methods": {"on_each_member's_sign": {"agree": 5, "disagree": 0}, "on_each_pair's_order": {"agree": 10, "disagree": 0}}, "PBE0-D3(BJ) against ωB97M-V": {"on_each_member's_sign": {"agree": 5, "disagree": 0}, "on_each_pair's_order": {"agree": 10, "disagree": 0}, "mean_difference": -0.16, "mean_absolute_difference_as_percent_of_the_mean_size": 9.8, "mean_absolute_difference_in_changes_between_members_as_percent_of_their_mean_size": 12.4}, "r²SCAN-D4 against ωB97M-V": {"on_each_member's_sign": {"agree": 5, "disagree": 0}, "on_each_pair's_order": {"agree": 10, "disagree": 0}, "mean_difference": 0.2, "mean_absolute_difference_as_percent_of_the_mean_size": 5.2, "mean_absolute_difference_in_changes_between_members_as_percent_of_their_mean_size": 6.5}, "LC-ωPBE-D3(BJ) against ωB97M-V": {"on_each_member's_sign": {"agree": 5, "disagree": 0}, "on_each_pair's_order": {"agree": 10, "disagree": 0}, "mean_difference": 0.1, "mean_absolute_difference_as_percent_of_the_mean_size": 8.2, "mean_absolute_difference_in_changes_between_members_as_percent_of_their_mean_size": 11.5}, "CCSD(T) against ωB97M-V": {"on_each_member's_sign": {"agree": 5, "disagree": 0}, "on_each_pair's_order": {"agree": 10, "disagree": 0}, "mean_difference": 0.4, "mean_absolute_difference_as_percent_of_the_mean_size": 11.8, "mean_absolute_difference_in_changes_between_members_as_percent_of_their_mean_size": 16.5}}}, {"quantity": "the product's shortest bond from the centre to that ligand, in Å", "methods_and_checks": ["B3LYP-D4 in C-PCM water, with no outer waters. Each species' form was chosen by ωB97M-V, allowing for outer waters, and so needn't be its lowest without them, or in another method."], "members": [{"member": "Si", "note": "In [Si(C₂H₄NO₂)(OH)₃].", "B3LYP-D4": 1.742}, {"member": "Ti", "note": "In [Ti(C₂H₄NO₂)(OH)₃(H₂O)].", "B3LYP-D4": 1.999}, {"member": "Ge", "note": "In [Ge(C₂H₄NO₂)(OH)₃].", "B3LYP-D4": 1.881}, {"member": "Zr", "note": "In [Zr(C₂H₄NO₂)(OH)₃(H₂O)].", "B3LYP-D4": 2.156}, {"member": "Hf", "note": "In [Hf(C₂H₄NO₂)(OH)₃(H₂O)₂].", "B3LYP-D4": 2.208}]}]}